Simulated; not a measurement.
{"formula": "GdCrVO6", "space_group": "Cc", "property": "effective masses", "method": {"name": "r²SCAN+U without spin–orbit coupling or phonons, as the bare bands' conductivity masses, averaged over each edge's carriers at 300 K", "program": "The DFT code and BoltzTraP2 26.3.1"}, "notes": ["A carrier's mass is the harmonic mean over directions.", "The distance to the next band is the least at one k-point, among the states within 0.1 eV of the edge.", "A density-of-states mass is that of one band with both spins which would hold as many carriers.", "Spin–orbit coupling on its heavy atoms can change the masses markedly.", "The moments are held in their order, which a real crystal may have lost at 300 K. Another order, even of nearly the same energy, can halve or double a heavy mass.", "Values are capped at 50 mₑ. A heavier mass is only rough, and the interpolation's noise can make it far too light.", "These masses can depend strongly on the U, and with the same U two codes differed by a quarter in one of our tests. Real carriers in such a crystal may hop as small polarons, which are left out.", "Coordinates of k are in the reciprocal axes of the conventional cell.", "The remaining notes are on the crystal's structure and ground state.", "In our tests on oxides, the gap in r²SCAN with a U missed measured ones by 0.5 eV on average, and was about as often too wide as too narrow.", "r²SCAN+U can choose the wrong magnetic order, or give one to a crystal that really has none.", "With a U, an order of the d orbitals can distort a crystal far more than it really does."], "caution": "Some of these results are doubtful; see the notes after them.", "structure": {"cell": {"a": 4.918, "b": 8.698, "c": 9.875, "beta": 91.35}, "sites": [["Gd", "4a", 0, 0.0025, 0], ["Cr", "4a", 0.0032, 0.338, 0.2686], ["V", "4a", 0.0151, 0.3317, 0.7399], ["O", "4a", 0.1413, 0.4955, 0.6521], ["O", "4a", 0.1912, 0.179, 0.155], ["O", "4a", 0.1936, 0.1885, 0.6468], ["O", "4a", 0.3089, 0.3159, 0.8671], ["O", "4a", 0.3287, 0.3104, 0.3609], ["O", "4a", 0.377, 0.0055, 0.8624]], "relaxed_in": "r²SCAN+U (U = 1 eV on Cr and 1 eV on V)", "starting_structure": "a calculated one from the Open Quantum Materials Database"}, "values": {"electron_mass_mₑ": 8.3, "electron_masses_by_direction_mₑ": {"along b": 5.5, "normal to the bc plane": 5.7, "along c": "over 50"}, "electron_density_of_states_mass_mₑ": 7.3, "effective_density_of_conduction_states_at_300_K_per_cm3": 4.9e+20, "conduction_bottom_at": "zone-boundary point k = (0.5, 0.5, −0.5)", "distance_to_the_next_conduction_band_of_its_spin_eV": 0.0, "distance_to_the_conduction_bottom_of_the_other_spin_eV": 0.85, "hole_mass_mₑ": 8.5, "hole_masses_by_direction_mₑ": {"at 18° from c": 6.0, "at 18° from the normal to the bc plane": 7.2, "along b": 23}, "hole_density_of_states_mass_mₑ": 8.7, "effective_density_of_valence_states_at_300_K_per_cm3": 6.5e+20, "valence_top_at": "zone-boundary point k = (0.5, 0.5, −0.5)", "distance_to_the_next_valence_band_of_its_spin_eV": 0.0, "distance_to_the_valence_top_of_the_other_spin_eV": 1.03}, "ground_state": {"method": "r²SCAN+U", "program": "dft", "energy_above_hull_meV_per_atom": 139, "magnetic_order": "ferromagnetic"}, "notes_on_the_results": {"notes": ["Electrons, whose edge lies at the zone-boundary point k = (0.5, 0.5, −0.5): 5.54 mₑ along b, 5.73 normal to the bc plane and 130 along c, with a harmonic mean of 8.26. Their density-of-states mass, that of one band with both spins which would hold as many carriers as all their valleys do, is 7.29 mₑ. At the edge's own wavevector, the next band of its spin lies 0.12 eV higher. Among the states within 0.1 eV of the edge, that vertical distance falls to zero. The other spin's edge lies about 0.85 eV higher.", "The gap of these bands, 0.93 eV, is well under HSE06's, 2.45, but HSE06 can overstate the gaps of such compounds, so either may be the nearer.", "The remaining notes are on the crystal's structure and ground state.", "The crystal's relaxation began in space group P-31c with 18 atoms in the primitive cell, and didn't keep that symmetry."], "on_the_method": {"known_error": "We have no test on magnets or on bands as narrow as its electrons' and holes', whose masses depend strongly on the functional and the U, and whose real carriers often hop as small polarons."}}, "run_times": {"this_property": ["r²SCAN+U single point with band energies, 6 runs (18 atoms, 240 k-points, spin-polarised): from 51 s (bands at 295 k-points) to 2.4 min (bands at 320 k-points) on 16 vCPUs, summing to 8.9 min.", "BoltzTraP2, band interpolation and Boltzmann transport (18 atoms, 6 bands, 356 irreducible k-points): 8 s on 4 vCPUs (AMD EPYC).", "Together these used 2.4 vCPU-hours."]}}